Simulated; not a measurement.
{"series": "Permittivity and gap: rutile TiO₂ with 4 Mg for Ti in 12 formula units, made neutral, in the lowest arrangement found, stress-free", "what_changes": "what makes it neutral", "about": "These values are gathered from the members' own records, and the series may have further members that aren't given here. A pair of members is compared in the methods that have both. The methods disagree on it if two put it in opposite orders, each by more than any stated margin, and it's otherwise too close to tell if one is within that margin. Signs are counted likewise. A percentage is null where the mean size is within the margin. Agreement between methods doesn't show that they're right.", "quantities": [{"quantity": "1000 over the mean static permittivity", "methods_and_checks": ["DFT in VASP at 0 K, in small ordered cells, from structures that the learned potential PET-MAD proposed. Each functional has its own relaxations. A ferroelectric cell's permittivity is that of one frozen domain. So a dopant or strain that makes it more polar can lower it here, and yet raise it at room temperature, by bringing the Curie point nearer. No such permittivity has a check against measurements. Of the checks against measurements that bear on such cells, r²SCAN+rVV10 passed 1 and missed 3, as the members' records say. It missed the check of changes with doping and alloying. A doped cell is one arrangement in one shape of cell, either of which can decide the sign of a change. Undoped rutile TiO₂ is much too soft here. Its permittivity in r²SCAN+rVV10 is about 270 along a and 440 along c, against a measured 90 and 167 at room temperature, and 115 and 251 at 4 K (Samara and Peercy). So it probably turns polar too readily with strain or dopants. In PBEsol even the stress-free crystal distorts, by its vibration at (½, ½, ¼), which the real one doesn't."], "members": [{"member": "8 Sb for Ti", "note": "As the cell repeats, its added Sb and Mg atoms form an endless network of sites under 4.7 Å apart.", "r²SCAN+rVV10": 97.4, "PBEsol": 90.0, "LDA": 94.0}, {"member": "8 Ta for Ti", "note": "As the cell repeats, its added Ta and Mg atoms form an endless network of sites under 4.7 Å apart.", "r²SCAN+rVV10": 33.9, "PBEsol": 32.2, "LDA": 34.4}], "agreement": {"margin": 0.8, "all methods": {"on_each_member's_sign": {"agree": 2, "disagree": 0}, "on_each_pair's_order": {"agree": 1, "disagree": 0}}, "PBEsol against r²SCAN+rVV10": {"on_each_member's_sign": {"agree": 2, "disagree": 0}, "on_each_pair's_order": {"agree": 1, "disagree": 0}, "mean_difference": -4.55, "mean_absolute_difference_as_percent_of_the_mean_size": 6.9, "mean_absolute_difference_in_changes_between_members_as_percent_of_their_mean_size": 9.0}, "LDA against r²SCAN+rVV10": {"on_each_member's_sign": {"agree": 2, "disagree": 0}, "on_each_pair's_order": {"agree": 1, "disagree": 0}, "mean_difference": -1.45, "mean_absolute_difference_as_percent_of_the_mean_size": 3.0, "mean_absolute_difference_in_changes_between_members_as_percent_of_their_mean_size": 6.1}}}, {"quantity": "the permittivity between fields of ±1 MV/cm along the most polarisable axis", "methods_and_checks": ["DFT in VASP at 0 K, in small ordered cells, from structures that the learned potential PET-MAD proposed. Each functional has its own relaxations. Of the checks against measurements that bear on such cells, r²SCAN+rVV10 passed none and missed 1, as the members' records say. A doped cell is one arrangement in one shape of cell, either of which can decide the sign of a change."], "members": [{"member": "8 Sb for Ti", "note": "As the cell repeats, its added Sb and Mg atoms form an endless network of sites under 4.7 Å apart.", "r²SCAN+rVV10": 10.9, "PBEsol": 12.0, "LDA": 11.5}, {"member": "8 Ta for Ti", "note": "As the cell repeats, its added Ta and Mg atoms form an endless network of sites under 4.7 Å apart.", "r²SCAN+rVV10": 30.7, "PBEsol": 32.0, "LDA": 30.2}], "agreement": {"margin": 0.9, "all methods": {"on_each_member's_sign": {"agree": 2, "disagree": 0}, "on_each_pair's_order": {"agree": 1, "disagree": 0}}, "PBEsol against r²SCAN+rVV10": {"on_each_member's_sign": {"agree": 2, "disagree": 0}, "on_each_pair's_order": {"agree": 1, "disagree": 0}, "mean_difference": 1.2, "mean_absolute_difference_as_percent_of_the_mean_size": 5.8, "mean_absolute_difference_in_changes_between_members_as_percent_of_their_mean_size": 1.0}, "LDA against r²SCAN+rVV10": {"on_each_member's_sign": {"agree": 2, "disagree": 0}, "on_each_pair's_order": {"agree": 1, "disagree": 0}, "mean_difference": 0.05, "mean_absolute_difference_as_percent_of_the_mean_size": 2.6, "mean_absolute_difference_in_changes_between_members_as_percent_of_their_mean_size": 5.6}}}, {"quantity": "the gap, in eV", "methods_and_checks": ["DFT in VASP at 0 K, in small ordered cells, from structures that the learned potential PET-MAD proposed. Each functional has its own relaxations, but for the hybrids and any G₀W₀, which are on the r²SCAN+rVV10 structures. Of the checks against measurements that bear on such cells, HSE06 passed 1 and missed none, as the members' records say. A doped cell is one arrangement in one shape of cell, either of which can decide the sign of a change."], "members": [{"member": "8 Sb for Ti", "note": "As the cell repeats, its added Sb and Mg atoms form an endless network of sites under 4.7 Å apart.", "r²SCAN+rVV10": 2.11, "PBEsol": 1.25, "LDA": 1.5, "HSE06": 3.25, "dielectric-dependent hybrid": 3.87}, {"member": "8 Ta for Ti", "note": "As the cell repeats, its added Ta and Mg atoms form an endless network of sites under 4.7 Å apart.", "r²SCAN+rVV10": 3.4, "PBEsol": 2.92, "LDA": 2.92, "HSE06": 4.43, "dielectric-dependent hybrid": 4.69}], "agreement": {"margin": 0.02, "all methods": {"on_each_member's_sign": {"agree": 2, "disagree": 0}, "on_each_pair's_order": {"agree": 1, "disagree": 0}}, "PBEsol against r²SCAN+rVV10": {"on_each_member's_sign": {"agree": 2, "disagree": 0}, "on_each_pair's_order": {"agree": 1, "disagree": 0}, "mean_difference": -0.67, "mean_absolute_difference_as_percent_of_the_mean_size": 24.3, "mean_absolute_difference_in_changes_between_members_as_percent_of_their_mean_size": 29.5}, "LDA against r²SCAN+rVV10": {"on_each_member's_sign": {"agree": 2, "disagree": 0}, "on_each_pair's_order": {"agree": 1, "disagree": 0}, "mean_difference": -0.545, "mean_absolute_difference_as_percent_of_the_mean_size": 19.8, "mean_absolute_difference_in_changes_between_members_as_percent_of_their_mean_size": 10.1}, "HSE06 against r²SCAN+rVV10": {"on_each_member's_sign": {"agree": 2, "disagree": 0}, "on_each_pair's_order": {"agree": 1, "disagree": 0}, "mean_difference": 1.08, "mean_absolute_difference_as_percent_of_the_mean_size": 39.4, "mean_absolute_difference_in_changes_between_members_as_percent_of_their_mean_size": 8.5}, "dielectric-dependent hybrid against r²SCAN+rVV10": {"on_each_member's_sign": {"agree": 2, "disagree": 0}, "on_each_pair's_order": {"agree": 1, "disagree": 0}, "mean_difference": 1.53, "mean_absolute_difference_as_percent_of_the_mean_size": 55.4, "mean_absolute_difference_in_changes_between_members_as_percent_of_their_mean_size": 36.4}}}]}